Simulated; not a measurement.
{"material": "amorphous SiO₂/largely crystalline HfO₂ with an oxide layer of 50% Lu and 50% Nb, at 3.6×10¹⁴ cations/cm²", "family": "thinner and thicker dipole layers between amorphous silica and largely crystalline hafnia", "design": {"dopant": "Lu", "codopant": "Nb", "share": 50, "cations": 4}, "added_cations_1e14_per_cm2": {"Lu": 1.81, "Nb": 1.81}, "method": "Learned potentials made this structure. NEP89 quenched the two films, and PET-MAD relaxed them, and then, with every mass set to 25 u, melted the middle of the stack at 5000 K, held it at 3200 K for 4.5 ps, cooled it to 1400 K in 9 ps and then to 100 K, and relaxed it. r²SCAN at 500 eV (PAW, Γ point, dipole correction) then relaxed it for up to 12 steps, towards 0.12 eV/Å. Atoms tagged 0 stayed where the potentials put them, and those tagged 2 moved as one body. The undoped stacks' and crystalline oxides' values were calculated beforehand in the DFT code, with the same PAW files. A threshold shift is the vacuum step of a blank, which is the same stack with a layer of HfO₂, less this stack's. The blank's layer has as many cations as this one. What HSE06 adds to the blank is taken from a blank with eight. No cell was tested for whether bonds still join the silica to the hafnia.", "check_against_measurements": "At this dose the method failed its check. With La, Al and Y, mean shifts from the blank were 0.165 V off, where predicting no shift gives 0.166, though the three came out in the measured order. From the stack with no layer, which wasn't the check's zero, they were 0.05 V off. The measured values were interpolated or scaled from other doses, and the other elements and quantities are unchecked at this one. No measured shift was compared for Lu. No measured shift was compared for Nb.", "limits": "There is no silicon channel, gate metal or fixed charge, and the layer was put at the interface by hand. The potentials have no explicit long-range electrostatics. PET-MAD's energies favour large dipoles more than r²SCAN's do, so it probably exaggerates differences between layers. The slab's free faces can set its gap. The melt's height is fixed by an assumed volume for each oxide, which the added thickness mostly repeats.", "note": "This is one small glass. Its step scatters from glass to glass by 0.6 to 1.2 V, depending on the layer, so only the mean of many is a prediction. A state's shares are as the DFT code divides it among the atoms, and another division would give other shares.", "zero_of_the_shifts": "The blank only adds HfO₂ to HfO₂, which should shift nothing, yet its vacuum step lies 0.21 ± 0.05 V from that of the stack with no layer, for an unknown cause. So the zero of these shifts is unsure by about that much, and those from the blank were mostly more negative than the measured ones. This layer's mean shift is negative from the blank and positive from the stack with no layer, so the calculation doesn't show which way it moves a threshold.", "threshold_shift_of_all_cells_V": {"mean": -0.045, "standard_error": 0.076, "cells": 127, "mean_from_the_stack_with_no_layer": 0.175}, "r2SCAN": {"vacuum_step_hafnia_less_silica_eV": -1.652, "slab_gap_eV": 3.06, "highest_filled_state_shares": {"Si": 0.01, "O": 0.94, "Hf": 0.03, "Nb": 0.0, "Lu": 0.02}, "lowest_empty_state_shares": {"Si": 0.02, "O": 0.32, "Hf": 0.03, "Nb": 0.63, "Lu": 0.0}, "threshold_shift_V": 0.066, "largest_force_left_eV_per_angstrom": 0.09, "dopants": {"Lu": {"effective_coordination_number": 4.52, "oxygen_bond_angstrom": 2.178, "share_of_its_oxygens_on_Si": 0.67, "share_of_its_oxygens_on_Hf": 0.56}, "Nb": {"effective_coordination_number": 4.36, "oxygen_bond_angstrom": 1.916, "share_of_its_oxygens_on_Si": 0.36, "share_of_its_oxygens_on_Hf": 0.64}}, "Si_O_Si_bridges": 40, "oxygens_on_one_Si": 16, "O_O_bonds": 0}, "structure_from_the_learned_potentials": {"cell_angstrom": [10.5, 10.5, 28.0], "elements": "Si Si Si Si O Si O O O O O O O O Si O Si O O O O Si Si O Si O Si Si O Si O Si O O Si O O Si Si O Si O O O Si O Si O O O O O O O O Si O O O Si O O O O O O Si O O O Si O O O O Hf Hf Hf O O Hf O Hf O Hf O O Hf O O Hf Hf O O Hf Hf O O Hf Hf O O O O Hf O O Hf O Hf O O Hf O O O O O O O Hf O O O O Hf Hf O O O O O Hf Hf O O O O O O O O Hf Hf O O O O O O Nb Lu O Nb Lu O", "tags": "101101010100101010011001100100000010100100011100110111110010110101011110122222222111122111122121111111221112212121212212111211212211122212122222111111111111", "positions_angstrom": [[9.658, 8.206, 14.252], [0.029, 0.477, 6.382], [3.204, 9.838, 12.058], [1.466, 0.944, 10.08], [0.359, 4.674, 5.743], [8.073, 2.806, 11.546], [9.82, 3.483, 7.765], [7.236, 1.415, 11.393], [0.684, 6.24, 7.952], [8.049, 8.379, 14.354], [0.181, 1.954, 5.73], [3.672, 9.9, 8.034], [0.405, 5.042, 10.447], [10.15, 7.222, 5.754], [5.41, 3.81, 12.231], [7.643, 7.976, 5.832], [10.315, 6.177, 9.348], [6.54, 6.491, 7.63], [8.519, 3.264, 5.462], [6.999, 9.455, 12.085], [2.576, 8.624, 17.548], [5.299, 6.483, 8.642], [2.772, 0.63, 7.432], [2.668, 1.808, 14.014], [7.17, 10.432, 10.788], [7.267, 3.893, 7.684], [9.726, 9.904, 8.903], [4.311, 4.025, 9.615], [4.418, 3.445, 8.133], [9.18, 8.419, 6.258], [9.658, 9.838, 5.582], [4.358, 3.107, 6.563], [4.987, 6.878, 5.551], [2.139, 1.494, 8.661], [1.482, 3.883, 10.708], [1.559, 10.446, 6.59], [10.048, 6.621, 13.91], [0.732, 6.16, 6.322], [6.57, 6.749, 6.041], [5.204, 7.97, 9.235], [3.713, 6.039, 6.214], [9.44, 8.628, 7.877], [3.912, 6.239, 7.818], [5.932, 10.377, 9.701], [4.641, 9.472, 9.314], [5.606, 7.761, 13.475], [8.556, 4.02, 8.639], [9.779, 0.637, 7.826], [6.333, 10.105, 14.772], [1.921, 3.744, 12.255], [2.232, 6.563, 5.821], [0.803, 2.373, 10.534], [5.283, 5.339, 9.758], [10.445, 7.474, 10.263], [8.438, 3.2, 10.001], [3.866, 8.952, 16.601], [7.074, 5.351, 5.391], [8.817, 5.601, 8.962], [9.328, 2.61, 12.502], [9.993, 3.36, 6.153], [2.726, 4.279, 9.786], [2.018, 0.511, 11.624], [3.708, 4.437, 5.866], [0.606, 10.123, 9.729], [3.584, 1.677, 6.474], [2.76, 8.337, 12.608], [7.146, 3.866, 6.059], [4.811, 3.124, 10.85], [3.62, 9.541, 10.534], [8.51, 10.045, 9.954], [6.698, 8.99, 13.621], [5.812, 2.971, 5.829], [7.484, 4.029, 15.12], [0.491, 6.76, 22.556], [7.494, 6.76, 22.549], [3.994, 0.141, 21.078], [5.743, 2.806, 22.179], [7.494, 0.143, 21.08], [5.743, 4.276, 20.786], [9.246, 6.805, 20.593], [9.243, 2.805, 22.186], [4.979, 2.843, 13.454], [4.506, 1.131, 14.7], [10.412, 8.486, 15.661], [7.175, 10.018, 16.95], [5.745, 6.804, 20.593], [9.244, 4.276, 20.795], [2.139, 1.734, 18.439], [7.322, 0.543, 18.838], [4.028, 6.047, 18.701], [3.128, 3.828, 14.043], [7.494, 5.391, 21.076], [7.49, 3.953, 22.606], [0.459, 5.643, 19.02], [0.494, 5.393, 21.082], [4.301, 4.551, 17.036], [9.146, 0.126, 16.985], [0.493, 0.212, 19.002], [0.557, 9.705, 17.138], [0.589, 5.532, 15.326], [4.466, 5.134, 12.602], [4.219, 5.358, 15.081], [2.24, 1.556, 20.596], [2.242, 9.529, 20.795], [9.418, 1.624, 18.5], [0.498, 2.789, 18.608], [3.894, 2.996, 15.808], [0.492, 0.143, 21.082], [5.745, 1.553, 20.596], [6.02, 7.053, 18.433], [2.24, 6.807, 20.598], [2.035, 5.704, 16.761], [3.994, 5.392, 21.077], [1.509, 0.862, 16.771], [3.995, 6.758, 22.552], [7.735, 8.183, 17.99], [9.242, 9.528, 20.79], [3.994, 3.951, 22.604], [3.94, 0.533, 18.96], [5.744, 9.525, 20.789], [5.442, 1.814, 18.498], [5.983, 3.631, 17.698], [7.55, 5.716, 18.958], [0.493, 1.511, 22.557], [5.903, 1.046, 16.727], [9.301, 6.768, 18.458], [2.243, 2.805, 22.182], [0.989, 3.762, 14.71], [7.492, 9.202, 22.606], [0.49, 9.203, 22.607], [3.664, 3.093, 18.42], [3.762, 7.856, 15.394], [2.024, 6.803, 18.448], [2.242, 8.056, 22.183], [3.994, 9.2, 22.606], [0.494, 3.953, 22.609], [8.461, 3.041, 17.579], [7.494, 1.51, 22.556], [0.318, 8.067, 18.384], [3.993, 1.509, 22.551], [2.244, 4.278, 20.793], [9.243, 1.556, 20.599], [5.744, 8.054, 22.179], [9.242, 8.054, 22.179], [6.02, 5.915, 16.848], [7.004, 3.938, 12.074], [2.112, 6.054, 13.809], [10.343, 8.987, 13.029], [9.348, 5.682, 16.689], [4.295, 10.466, 13.025], [7.606, 4.498, 16.76], [0.833, 7.357, 12.19], [5.305, 8.752, 17.388], [3.978, 6.821, 13.872], [0.774, 2.1, 13.069], [3.678, 10.355, 15.923]]}, "structure_after_r2SCAN": {"cell_angstrom": [10.5, 10.5, 28.0], "elements": "Si Si Si Si O Si O O O O O O O O Si O Si O O O O Si Si O Si O Si Si O Si O Si O O Si O O Si Si O Si O O O Si O Si O O O O O O O O Si O O O Si O O O O O O Si O O O Si O O O O Hf Hf Hf O O Hf O Hf O Hf O O Hf O O Hf Hf O O Hf Hf O O Hf Hf O O O O Hf O O Hf O Hf O O Hf O O O O O O O Hf O O O O Hf Hf O O O O O Hf Hf O O O O O O O O Hf Hf O O O O O O Nb Lu O Nb Lu O", "tags": "101101010100101010011001100100000010100100011100110111110010110101011110122222222111122111122121111111221112212121212212111211212211122212122222111111111111", "positions_angstrom": [[9.4, 8.392, 14.075], [0.029, 0.477, 6.382], [3.158, 9.98, 11.993], [1.394, 1.015, 10.041], [0.359, 4.674, 5.743], [7.919, 2.878, 11.515], [9.82, 3.483, 7.765], [7.124, 1.474, 11.329], [0.684, 6.24, 7.952], [7.798, 8.482, 14.193], [0.181, 1.954, 5.73], [3.672, 9.9, 8.034], [0.366, 5.149, 10.436], [10.15, 7.222, 5.754], [5.252, 3.957, 12.203], [7.643, 7.976, 5.832], [10.279, 6.228, 9.311], [6.54, 6.491, 7.63], [8.519, 3.264, 5.462], [6.826, 9.533, 11.976], [2.125, 8.898, 17.321], [5.299, 6.483, 8.642], [2.772, 0.63, 7.432], [2.49, 1.961, 13.9], [7.114, 10.502, 10.7], [7.267, 3.893, 7.684], [9.726, 9.904, 8.903], [4.229, 4.05, 9.592], [4.418, 3.445, 8.133], [9.18, 8.419, 6.258], [9.658, 9.838, 5.582], [4.358, 3.107, 6.563], [4.987, 6.878, 5.551], [2.139, 1.494, 8.661], [1.378, 3.924, 10.627], [1.559, 10.446, 6.59], [9.797, 6.815, 13.72], [0.732, 6.16, 6.322], [6.57, 6.749, 6.041], [5.195, 7.969, 9.245], [3.713, 6.039, 6.214], [9.44, 8.628, 7.877], [3.912, 6.239, 7.818], [5.935, 10.42, 9.563], [4.648, 9.48, 9.287], [5.342, 7.93, 13.394], [8.556, 4.02, 8.639], [9.779, 0.637, 7.826], [6.135, 10.236, 14.686], [1.755, 3.778, 12.176], [2.232, 6.563, 5.821], [0.67, 2.432, 10.419], [5.243, 5.334, 9.753], [10.35, 7.571, 10.161], [8.4, 3.23, 10.003], [3.44, 9.179, 16.392], [7.074, 5.351, 5.391], [8.817, 5.601, 8.962], [9.132, 2.704, 12.527], [9.993, 3.36, 6.153], [2.635, 4.296, 9.706], [1.99, 0.621, 11.547], [3.708, 4.437, 5.866], [0.597, 10.143, 9.73], [3.584, 1.677, 6.474], [2.611, 8.517, 12.562], [7.146, 3.866, 6.059], [4.646, 3.175, 10.876], [3.663, 9.583, 10.531], [8.498, 10.104, 9.943], [6.461, 9.128, 13.504], [5.812, 2.971, 5.829], [6.941, 4.461, 14.866], [-0.001, 7.143, 22.305], [7.003, 7.142, 22.298], [3.502, 0.524, 20.827], [5.252, 3.188, 21.928], [7.002, 0.525, 20.829], [5.252, 4.659, 20.535], [8.754, 7.187, 20.342], [8.751, 3.188, 21.934], [4.804, 3.048, 13.466], [4.292, 1.326, 14.62], [10.104, 8.697, 15.498], [6.779, 10.289, 16.75], [5.253, 7.186, 20.342], [8.752, 4.659, 20.543], [1.68, 2.097, 18.173], [6.86, 0.907, 18.605], [3.57, 6.378, 18.52], [2.894, 3.983, 13.926], [7.002, 5.773, 20.824], [6.998, 4.336, 22.355], [-0.016, 5.971, 18.771], [0.002, 5.775, 20.83], [3.861, 4.854, 16.908], [8.728, 0.399, 16.765], [0.046, 0.578, 18.751], [0.148, 10.008, 16.929], [0.266, 5.689, 15.131], [4.305, 5.3, 12.496], [3.88, 5.526, 14.946], [1.748, 1.939, 20.345], [1.751, 9.912, 20.544], [8.956, 1.958, 18.23], [0.022, 3.134, 18.311], [3.496, 3.208, 15.767], [-0.0, 0.526, 20.83], [5.254, 1.936, 20.344], [5.561, 7.382, 18.216], [1.748, 7.19, 20.346], [1.651, 5.946, 16.581], [3.502, 5.774, 20.826], [1.074, 1.164, 16.504], [3.504, 7.14, 22.3], [7.293, 8.495, 17.741], [8.751, 9.91, 20.538], [3.503, 4.333, 22.353], [3.446, 0.872, 18.695], [5.253, 9.908, 20.538], [4.974, 2.125, 18.248], [5.567, 3.938, 17.524], [7.11, 6.052, 18.715], [0.001, 1.893, 22.305], [5.463, 1.322, 16.48], [8.855, 7.09, 18.191], [1.752, 3.187, 21.93], [0.71, 3.917, 14.574], [7.0, 9.584, 22.355], [-0.001, 9.585, 22.356], [3.213, 3.452, 18.308], [3.436, 7.99, 15.281], [1.562, 7.117, 18.228], [1.75, 8.438, 21.932], [3.502, 9.582, 22.354], [0.002, 4.336, 22.358], [8.02, 3.294, 17.178], [7.002, 1.893, 22.304], [-0.135, 8.399, 18.204], [3.501, 1.891, 22.299], [1.752, 4.66, 20.541], [8.751, 1.939, 20.348], [5.252, 8.436, 21.928], [8.751, 8.437, 21.928], [5.566, 6.233, 16.66], [6.846, 4.022, 11.997], [1.837, 6.206, 13.615], [10.122, 9.196, 12.888], [8.936, 5.961, 16.445], [4.238, 10.63, 12.946], [7.163, 4.832, 16.514], [0.676, 7.546, 12.093], [4.847, 9.074, 17.243], [3.718, 6.99, 13.732], [0.562, 2.177, 13.087], [3.245, 10.532, 15.644]]}, "run_times": ["melt and quench of 2 cells with the learned potential PET-MAD, 64 runs (156 atoms): 2,317 to 8,830 s each on 4 vCPUs (AMD EPYC, Intel Xeon).", "r²SCAN relaxation, 128 runs (156 atoms): 82 to 700 s each on 16 vCPUs (AMD EPYC, Intel Xeon).", "HSE06 single point, 4 runs (156 atoms): 394 to 645 s each on 16 vCPUs (AMD EPYC, Intel Xeon)."]}